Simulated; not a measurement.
{"material": "Cmcm ZrSi(010) on Fm-3m Rh₂P(110)", "family": "joints between two conductors", "design": {"substrate": "Rh2P", "film": "ZrSi", "fit": 1}, "method": "One abrupt interface between two stoichiometric slabs in vacuum, at 0 K, with the film strained to the substrate. Indices are on the axes of each space group's standard setting. Each crystal was relaxed beforehand in r²SCAN+rVV10 in VASP. The learned potential PET-MAD ranked its faces and endings, and with D3 chose the arrangement, and but for magnetic metals and some other magnets set the film's thinning and inner displacements and each slab's far face, which DFT holds as they are. r²SCAN+rVV10 in our DFT code (PAW, 480 eV, dipole correction) relaxed up to 6 Å on each side of the interface, and the same atoms of each slab alone, for up to three pairs of endings. The values are those of the pair with the highest work of separation less the cost of its two cuts, which is the potential's less what the bare slabs gain in DFT.", "check_against_measurements": {"summary": "The works were compared with published values for 30 pairs. The 6 pairs of solid elements, whose values rest on estimated surface energies, were 0.27 J/m² off (root mean square), but the 24 of a metal on a carbide, nitride or boride, mostly measured as liquid drops and then raised by 28% (the median by which the solid metals' calculated surface energies exceed their liquids' measured surface tensions), were 1.3 J/m² too high on average, and their differences hardly beat predicting none (1.15 against 1.26 J/m²). The work functions of 41 faces, nearly all of elements, were 0.31 eV off, and 0.11 eV too low on average. Works between other compounds, and the distance, are unchecked. About a fifth of the library was added after this comparison: most of its magnets, ordered alloys and semimetals, every crystal of over 24 atoms, and those with Pr, Nd or a noble gas.", "properties": {"work of separation": {"bar": "missed, with an error in a change of 1.18 J/m², against a bar of 0.45 and 1.44 for predicting no change", "least_change_taken_as_resolved": "1.45 J/m²"}, "contact potential": {"bar": "missed, with an error in a change of 0.41 eV, against a bar of 0.30 and 0.82 for predicting no change", "least_change_taken_as_resolved": "0.45 eV"}}}, "warnings": ["Nothing tests how far the two crystals would react in time, or whether this interface could be grown. Other faces, endings or oxygen contents can give very different values."], "substrate": {"formula": "Rh2P", "space_group": "Fm-3m", "lattice_lengths_A": [5.498, 5.498, 5.498], "face": "(110)", "cells_in_the_ending": 1, "outer_planes_before_relaxing": "Rh₂P, Rh₂P at 1.9 Å", "on_the_relaxed_bare_face": "each element's outermost atom lies at a depth of 0.0 Å for Rh and 0.0 Å for P", "bare_work_function_eV": 4.87}, "film": {"formula": "ZrSi", "space_group": "Cmcm", "lattice_lengths_A": [3.763, 9.933, 3.751], "face": "(010)", "cells_in_the_ending": 1, "outer_planes_before_relaxing": "Si, Zr at 0.7 Å, Zr at 2.7 Å", "on_the_relaxed_bare_face": "each element's outermost atom lies at a depth of 0.0 Å for Si and 0.5 Å for Zr", "note": "The lattice lengths are the unstrained crystal's, and the bare levels the strained film's.", "bare_work_function_eV": 4.54}, "fit": "3 cells of ZrSi(010) on 2 of Rh₂P(110), with [100] along [1-10], in 42.7 Å² and 72 atoms; the film is strained by +3.3% and −2.3% in the plane and −0.3% along its normal", "values": {"work_of_separation_J_per_m2": 3.33, "shortest_distance_across_A": 2.25, "contact_potential_eV": -0.33}, "standard_errors": {}, "definitions": {"work_of_separation_J_per_m2": "The energy to part the interface into two relaxed slabs, with the film still strained.", "shortest_distance_across_A": "The shortest distance between an atom of the substrate and one of the film.", "contact_potential_eV": "The film's work function less the substrate's, on the bare faces that join."}, "search": ["the learned potential PET-MAD, with D3's dispersion, relaxed 32 placings, and has a work of separation of 3.54 J/m² for this one", "Rh₂P ends, before relaxing and in one cell of its face, in Rh₂P, Rh₂P at 1.9 Å", "ZrSi ends, before relaxing and in one cell of its face, in Si, Zr at 0.7 Å, Zr at 2.7 Å"], "other_endings": [], "bonding": "shortest distance across 2.25 Å (Si–Rh, the film's atom first); contacts within 1.17 times their covalent radii and 0.7 Å of both atoms' shortest: Si–Rh 14.0 per nm² at 2.25–2.76 Å, Zr–P 7.0 per nm² at 2.60–3.12 Å", "structure": {"cell_A": [[3.888, 0.0, 0.0], [0.0, 10.996, 0.0], [0.0, 0.0, 38.4]], "symbols": "Rh Rh P Rh Rh P Rh Rh P Rh Rh P Rh Rh P Rh Rh P Rh Rh P Rh Rh P Rh Rh P Rh Rh P Rh Rh P Rh Rh P Si Zr Zr Si Si Zr Zr Si Si Zr Zr Si Si Zr Zr Si Si Zr Zr Si Si Zr Zr Si Si Zr Zr Si Si Zr Zr Si Si Zr Zr Si", "substrate_atoms": 36, "positions_from_the_learned_potential_A": [[0.0, 4.12, 6.82], [3.89, 1.38, 6.82], [1.95, 2.75, 6.84], [1.94, 1.37, 8.73], [1.94, 4.13, 8.73], [0.0, 0.0, 8.69], [0.0, 4.13, 10.64], [3.89, 1.37, 10.64], [1.94, 2.75, 10.65], [1.94, 1.36, 12.61], [1.94, 4.11, 12.55], [3.89, 0.0, 12.61], [3.89, 4.08, 14.42], [3.89, 1.37, 14.6], [1.94, 2.72, 14.52], [1.94, 1.4, 16.68], [1.94, 4.17, 16.37], [3.89, 11.0, 16.51], [0.0, 9.62, 6.82], [3.89, 6.87, 6.82], [1.95, 8.25, 6.84], [1.94, 6.87, 8.73], [1.94, 9.63, 8.73], [0.0, 5.5, 8.69], [0.0, 9.62, 10.64], [3.89, 6.87, 10.64], [1.94, 8.25, 10.65], [1.94, 6.88, 12.55], [1.94, 9.63, 12.61], [3.89, 5.5, 12.52], [3.89, 9.62, 14.61], [3.89, 6.91, 14.42], [1.94, 8.28, 14.52], [1.94, 6.82, 16.37], [1.94, 9.58, 16.7], [3.89, 5.5, 16.18], [3.88, 5.51, 31.58], [1.94, 7.35, 31.09], [3.88, 5.52, 28.89], [1.94, 7.35, 28.31], [1.94, 5.52, 26.73], [3.88, 7.35, 26.08], [1.94, 5.52, 24.0], [3.88, 7.35, 23.35], [3.88, 5.52, 21.72], [1.94, 7.35, 21.15], [3.88, 5.52, 18.78], [1.94, 7.54, 18.49], [3.88, 9.18, 31.58], [1.94, 0.02, 31.09], [3.88, 9.18, 28.89], [1.94, 0.02, 28.31], [1.94, 9.18, 26.73], [3.88, 0.02, 26.08], [1.94, 9.19, 24.0], [3.88, 0.02, 23.35], [3.88, 9.18, 21.8], [1.94, 0.02, 21.23], [3.88, 9.24, 19.07], [1.94, 0.01, 18.62], [3.88, 1.85, 31.58], [1.94, 3.68, 31.09], [3.88, 1.85, 28.89], [1.94, 3.69, 28.31], [1.94, 1.85, 26.73], [3.88, 3.69, 26.08], [1.94, 1.85, 24.0], [3.88, 3.69, 23.35], [3.88, 1.86, 21.8], [1.94, 3.69, 21.15], [3.88, 1.79, 19.05], [1.94, 3.51, 18.51]], "relaxed_positions_A": [[0.0, 4.12, 6.82], [3.89, 1.38, 6.82], [1.95, 2.75, 6.84], [1.94, 1.37, 8.73], [1.94, 4.13, 8.73], [0.0, 0.0, 8.69], [0.0, 4.13, 10.64], [3.89, 1.37, 10.64], [1.94, 2.75, 10.65], [1.94, 1.37, 12.63], [1.94, 4.12, 12.57], [3.89, 0.0, 12.63], [3.89, 4.09, 14.44], [3.89, 1.38, 14.64], [1.94, 2.71, 14.54], [1.94, 1.4, 16.74], [1.94, 4.18, 16.4], [3.89, 11.0, 16.54], [0.0, 9.62, 6.82], [3.89, 6.87, 6.82], [1.95, 8.25, 6.84], [1.94, 6.87, 8.73], [1.94, 9.63, 8.73], [0.0, 5.5, 8.69], [0.0, 9.62, 10.64], [3.89, 6.87, 10.64], [1.94, 8.25, 10.65], [1.94, 6.88, 12.57], [1.94, 9.63, 12.63], [3.89, 5.5, 12.53], [3.89, 9.62, 14.64], [3.89, 6.91, 14.44], [1.94, 8.29, 14.54], [1.94, 6.82, 16.4], [1.94, 9.6, 16.75], [3.89, 5.5, 16.2], [3.88, 5.51, 31.65], [1.94, 7.34, 31.15], [3.89, 5.51, 28.95], [1.94, 7.34, 28.38], [1.94, 5.51, 26.8], [3.88, 7.35, 26.15], [1.94, 5.51, 24.06], [3.88, 7.34, 23.41], [3.88, 5.51, 21.75], [1.94, 7.35, 21.2], [3.89, 5.51, 18.8], [1.94, 7.53, 18.53], [3.88, 9.17, 31.65], [1.94, 0.01, 31.15], [3.89, 9.18, 28.95], [1.94, 0.01, 28.38], [1.94, 9.18, 26.8], [3.88, 0.01, 26.15], [1.94, 9.18, 24.06], [3.88, 0.01, 23.41], [3.88, 9.17, 21.84], [1.94, 0.01, 21.28], [3.88, 9.23, 19.12], [1.94, 0.01, 18.65], [3.88, 1.84, 31.65], [1.94, 3.67, 31.15], [3.89, 1.85, 28.95], [1.94, 3.68, 28.38], [1.94, 1.85, 26.8], [3.88, 3.68, 26.15], [1.94, 1.85, 24.06], [3.88, 3.68, 23.41], [3.88, 1.85, 21.84], [1.94, 3.67, 21.2], [3.88, 1.79, 19.11], [1.94, 3.5, 18.54]], "largest_force_eV_per_A": 0.011}, "run_times": ["structure search with the learned potential PET-MAD and D3 (72 atoms): 93 s on 16 vCPUs (Intel Xeon).", "r²SCAN+rVV10 relaxation of a slab in our DFT code, 3 runs (36 to 72 atoms): 31 to 106 s each on 16 vCPUs (Intel Xeon).", "r²SCAN+rVV10 single point of a slab in our DFT code, 3 runs (36 to 72 atoms): 26 to 80 s each on 16 vCPUs (AMD EPYC, Intel Xeon)."]}